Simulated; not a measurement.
{"formula": "NiCoCrO4", "space_group": "P4_1", "property": "band gap", "method": {"name": "HSE06, without phonons or spin–orbit coupling", "program": "dft", "known_error": "In our tests on 44 magnetic insulators of 3d metals, HSE06 missed the measured gap, mostly an edge of absorption, by 0.7 eV on average, and was usually too wide."}, "notes": ["The least direct gap is taken within one spin.", "If this gap lies between the filled and the empty d levels of Co, HSE06 may overstate it, since in pyrite it sets such levels over 1 eV farther apart than GW does (Zhang and Jiang, 2021, Front. Chem. 9, 747972).", "HSE06's band edges were sought on its k-mesh, at points where the ground state's bands lie at or near their edges, and where its own levels pointed to a narrower gap. So a place that symmetry doesn't fix is usually taken from those bands, and is only rough.", "Excitations within a partly filled d shell can absorb light far below this gap.", "Coordinates of k are in the reciprocal axes of the conventional cell.", "The remaining notes are on the crystal's structure and ground state.", "r²SCAN+U can choose the wrong magnetic order, or give one to a crystal that really has none.", "With a U, an order of the d orbitals can distort a crystal far more than it really does."], "values": {"band_gap_eV": 3.17, "gap_type": "indirect", "valence_top_at": "X", "conduction_bottom_at": "near k = (0.5, 0.43, 0)", "least_direct_gap_eV": 3.23, "least_direct_gap_at": "near k = (0.4, 0.4, 0)", "sizes_of_the_largest_moments_within_atomic_spheres_μB": {"Cr": 2.44, "Ni": 1.66}}, "structure": {"cell": {"a": 5.745, "c": 8.327}, "sites": [["Ni", "4a", 0.24, 0.2597, 0], ["Co", "4a", 0.0114, 0.7558, 0.1215], ["Cr", "4a", 0.2423, 0.5113, 0.3799], ["O", "4a", 0.0129, 0.2541, 0.3889], ["O", "4a", 0.0196, 0.7726, 0.3504], ["O", "4a", 0.2332, 0.4771, 0.6175], ["O", "4a", 0.2586, 0.5288, 0.1434]], "relaxed_in": "r²SCAN+U (U = 2.4 eV on Ni, 2.3 eV on Co and 1 eV on Cr)", "starting_structure": "a calculated one from the Open Quantum Materials Database"}, "ground_state": {"method": "r²SCAN+U", "program": "dft", "energy_above_hull_meV_per_atom": 49, "band_gap_eV": 1.91, "magnetic_order": "ferrimagnetic"}, "notes_on_the_results": {"notes": ["Both edges belong to the majority spin.", "The remaining notes are on the crystal's structure and ground state.", "The crystal's relaxation began in space group P4_122 with 28 atoms in the primitive cell, and didn't keep that symmetry."]}, "run_times": {"this_property": ["HSE06 single point with band energies (28 atoms, 32 k-points, bands at 2 k-points, spin-polarised): 99 s on 16 vCPUs (AMD EPYC)."]}}